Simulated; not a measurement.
{"formula": "NiPdCu2", "space_group": "P4/mmm", "property": "magnetic ground state among collinear orders", "method": {"name": "r²SCAN", "program": "dft", "known_error": "On metals of V to Ni other than oxides and halides in our tests, it told rightly whether a magnet has a net moment or is an antiferromagnet in 82 of 96, made strong magnets' net moments 14% too large on average, and gave moments to 13 of 22 that have no magnetic order. Its competing phases and elements may have used any of our builds. Put on one zero, their energies agreed within 0.13 meV per atom in nine of ten, but about one magnetic run in fifty ended in another state."}, "notes": ["The moments are spins alone, and a site's is that within a sphere whose radius is about 0.4 of its atom's shortest bond.", "Plain r²SCAN's moments in the antiferromagnetic metals that we tested were about right where the measured ones are large, but 1 to 2 μB too high where those are about 2 μB or less. Plain r²SCAN also gives moments, small or large, to many metals that have no magnetic order."], "caution": "Some of these results are doubtful; see the notes after them.", "structure": {"cell": {"a": 2.893, "c": 5.785}, "sites": [["Ni", "1a", 0, 0, 0], ["Pd", "1b", 0, 0, 0.5], ["Cu", "2h", 0.5, 0.5, 0.227]], "relaxed_in": "r²SCAN", "starting_structure": "a calculated one from the Alexandria database"}, "values": {"magnetic_order": "antiferromagnetic", "kind_of_order_is_decided_in_this_method": true, "net_moment_μB_per_formula_unit": 0.0, "site_moments_μB": {"Ni": [0.52, -0.52], "Cu": [0.05, -0.05]}, "list_of_orders": [{"order": "the ground state's order (spins opposed in none of the Ni–Ni pairs at 2.89 Å and 1/3 at 5.79 Å)", "energy_meV_per_magnetic_atom": -4.9}, {"order": "parallel spins", "energy_meV_per_magnetic_atom": 0}, {"order": "spins opposed in 1/4 of the Ni–Ni pairs at 2.89 Å and half at 5.79 Å", "energy_meV_per_magnetic_atom": 7.5}, {"order": "spins opposed in half of the Ni–Ni pairs at 2.89 Å and 1/3 at 5.79 Å (0.4 μB on Ni)", "energy_meV_per_magnetic_atom": 12.0}, {"order": "spins opposed in all of the Ni–Ni pairs at 2.89 Å and none at 5.79 Å", "energy_meV_per_magnetic_atom": 25}]}, "ground_state": {"method": "r²SCAN", "program": "dft", "energy_above_hull_meV_per_atom": 86}, "notes_on_the_results": {"notes": ["By their coarse meshes of k-points, the list's energies can be several meV off.", "Spins are parallel out to 4.09 Å, and opposed in 1/3 of the Ni–Ni pairs at 5.79 Å and in half at 6.47 Å. The spins form alternating (001) layers, 5.8 Å apart.", "This is the lowest state found from ten collinear starts. The list's distances and energies, per Ni, are from rougher runs with fewer k-points, on the structure relaxed from parallel spins. With the full k-points, and relaxed only where that promised a gain, this state lies 4.1 meV per Ni below parallel spins. Relaxing this order promised next to no gain, so its structure is the one to which the parallel start relaxed. The list leaves out further states, from +18.2 up."]}}